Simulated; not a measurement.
{"formula": "Nb10Ge7", "space_group": "P-3m1", "property": "electric field gradients and quadrupole couplings", "method": {"name": "r²SCAN", "program": "dft", "known_error": "In our tests on 74 crystals, 83 quadrupole couplings of various elements lay typically 10% from the measured ones, and within 25% four times in five, though small ones can be far off."}, "notes": ["The gradients are for atoms at rest. Vzz is the tensor's principal value of largest size. A coupling is the size of eQVzz/h, for the isotope's tabulated quadrupole moment Q (Stone, IAEA, INDC(NDS)-0833, 2021). A site's number counts its element's sites in the structure's order."], "structure": {"cell": {"a": 13.525, "c": 5.387}, "sites": [["Nb", "6g", 0.3313, 0, 0], ["Nb", "6h", 0.3358, 0, 0.5], ["Nb", "6i", 0.0877, 0.9123, 0.2708], ["Nb", "6i", 0.2455, 0.7545, 0.7725], ["Nb", "6i", 0.4205, 0.5795, 0.2297], ["Ge", "1a", 0, 0, 0], ["Ge", "2d", "1/3", "2/3", 0.5034], ["Ge", "6i", 0.1302, 0.8698, 0.7511], ["Ge", "6i", 0.2029, 0.7971, 0.2585], ["Ge", "6i", 0.4636, 0.5364, 0.7533]], "relaxed_in": "r²SCAN", "starting_structure": "a calculated one from the Alexandria database"}, "values": {"sites": {"Nb1": {"Vzz_1e21_V_per_m2": -3.94, "asymmetry": 0.14, "Vzz_axis": "towards a neighbouring Nb", "isotope": "93Nb", "quadrupole_coupling_size_MHz": 30.5, "highest_NQR_line_MHz": 5.07}, "Nb2": {"Vzz_1e21_V_per_m2": -4.6, "asymmetry": 0.11, "Vzz_axis": "towards a neighbouring Nb", "isotope": "93Nb", "quadrupole_coupling_size_MHz": 35.6, "highest_NQR_line_MHz": 5.93}, "Nb3": {"Vzz_1e21_V_per_m2": 3.36, "asymmetry": 0.51, "Vzz_axis": "at 67° to its shortest bond (to Ge)", "isotope": "93Nb", "quadrupole_coupling_size_MHz": 26.0, "highest_NQR_line_MHz": 4.24}, "Nb4": {"Vzz_1e21_V_per_m2": 3.16, "asymmetry": 0.46, "Vzz_axis": "at 64° to its shortest bond (to Ge)", "isotope": "93Nb", "quadrupole_coupling_size_MHz": 24.5, "highest_NQR_line_MHz": 4.01}, "Nb5": {"Vzz_1e21_V_per_m2": 3.34, "asymmetry": 0.51, "Vzz_axis": "at 69° to its shortest bond (to Ge)", "isotope": "93Nb", "quadrupole_coupling_size_MHz": 25.8, "highest_NQR_line_MHz": 4.21}, "Ge1": {"Vzz_1e21_V_per_m2": -4.09, "asymmetry": 0.0, "isotope": "73Ge", "quadrupole_coupling_size_MHz": 19.4, "highest_NQR_line_MHz": 3.23}, "Ge2": {"Vzz_1e21_V_per_m2": -4.14, "asymmetry": 0.0, "isotope": "73Ge", "quadrupole_coupling_size_MHz": 19.6, "highest_NQR_line_MHz": 3.27}, "Ge3": {"Vzz_1e21_V_per_m2": 7.89, "asymmetry": 0.45, "isotope": "73Ge", "quadrupole_coupling_size_MHz": 37.4, "highest_NQR_line_MHz": 6.13}, "Ge4": {"Vzz_1e21_V_per_m2": 7.46, "asymmetry": 0.54, "isotope": "73Ge", "quadrupole_coupling_size_MHz": 35.4, "highest_NQR_line_MHz": 5.75}, "Ge5": {"Vzz_1e21_V_per_m2": 7.87, "asymmetry": 0.52, "isotope": "73Ge", "quadrupole_coupling_size_MHz": 37.3, "highest_NQR_line_MHz": 6.08}}}, "ground_state": {"method": "r²SCAN", "program": "dft", "energy_above_hull_meV_per_atom": 5, "magnetic_order": "none"}, "notes_on_the_results": {"notes": ["By Löwdin's projections, Nb1's d orbitals hold 4.37 electrons, and dxy + dx²−y² − (dxz + dyz)/2 − dz² is −0.12, with z along the axis of Vzz; Nb2's d orbitals hold 4.37 electrons, and dxy + dx²−y² − (dxz + dyz)/2 − dz² is −0.14, with z along the axis of Vzz; Nb3's d orbitals hold 4.37 electrons, and dxy + dx²−y² − (dxz + dyz)/2 − dz² is +0.09, with z along the axis of Vzz. These counts move charge from anions to cations, so they compare only between sites with like neighbours, and to about 0.03 electron. A positive imbalance makes Vzz more positive, but uneven p orbitals, which aren't counted, often outweigh it.", "At Ge1, Ge2, Ge3, Ge4 and Ge5, a coarser mesh of k-points may change the gradient by up to a quarter, or by 0.04 × 10²¹ V/m² where it is small."]}, "run_times": {"this_property": ["r²SCAN single point with electric field gradients, 2 runs (51 atoms): 66 s (63 k-points) and 80 s (144 k-points) on 16 vCPUs (Intel Xeon).", "r²SCAN single point (51 atoms, 144 k-points): 2.8 min on 16 vCPUs (Intel Xeon).", "Together these used 83 vCPU-minutes."]}}